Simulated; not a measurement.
{"formula": "WICl3", "space_group": "C2/m", "property": "Bader charges", "method": {"name": "r²SCAN+U+rVV10 (U = 3 eV on W), with Bader's analysis of the density", "program": "our DFT code", "known_error": "In our tests on over 100 crystals, our DFT code's and VASP's mean charges of an element differed by 0.01 e in the median, and by about 0.3 e at most, in perchlorates, where our DFT code's match a calculation with all the electrons."}, "notes": ["A Bader charge is not an oxidation state: in a salt it's usually smaller, and in an alloy it also counts how the atoms share the space.", "Our own script averages the atoms' charges, and gives any maximum of the density on a bond between two like atoms of a non-metal or metalloid to those atoms.", "The values leave out spin–orbit coupling.", "The remaining notes are on the crystal's structure and ground state.", "The magnetic orders were compared without spin–orbit coupling, which is strong on W, and can change which is lowest.", "r²SCAN+U+rVV10 can choose the wrong magnetic order, or give one to a crystal that really has none.", "With a U, an order of the d orbitals can distort a crystal far more than it really does."], "caution": "The crystal's structure or ground state is in some doubt; see the notes after the results.", "values": {"mean_charges_e": {"W": 1.89, "I": -0.24, "Cl": -0.55}, "mean_basin_volumes_Å3": {"W": 14.2, "I": 38.6, "Cl": 29.6}}, "structure": {"cell": {"a": 12.141, "b": 8.112, "c": 7.601, "beta": 130.59}, "sites": [["W", "4i", 0.0009, 0, -0.235], ["I", "4i", 0.2095, 0, 0.7164], ["Cl", "4i", 0.1856, 0, 0.1868], ["Cl", "8j", 0.0039, 0.2861, 0.2459]], "relaxed_in": "r²SCAN+U+rVV10 (U = 3 eV on W)", "starting_structure": "a calculated one from the Open Quantum Materials Database"}, "ground_state": {"method": "r²SCAN+U+rVV10", "program": "our DFT code", "energy_above_hull_meV_per_atom": 116, "magnetic_order": "antiferromagnetic"}, "notes_on_the_results": {"notes": ["The remaining notes are on the crystal's structure and ground state.", "A U works against bonds between atoms of Mo or W, and favours moments in their place. In this crystal, atoms of Mo or W have moments, and their polyhedra share edges or faces. Not all such neighbours really bond. But if these do, their moments, their couplings and the gap may be false, and a form with shorter bonds may be more stable.", "The gap in r²SCAN+U+rVV10 may be too narrow, but a U on Mo or W can also open a gap in a crystal that is really a metal."]}, "run_times": {"this_property": ["Our DFT code, r²SCAN+U+rVV10 single point with Bader charges (20 atoms, 80 k-points, spin-polarised): 2.5 min on 16 vCPUs (Intel Xeon)."]}}